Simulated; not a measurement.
{"formula": "Zr2Mn3Ir", "space_group": "R-3m", "property": "relaxed structure and formation energy", "method": {"name": "r²SCAN", "program": "dft", "known_error": "On magnetic metals in our tests, it missed measured formation enthalpies by 0.08 eV per atom and volumes by 2% on average. Its competing phases and elements may have used one too. Put on one zero, their energies agreed within 0.13 meV per atom in nine of ten, but about one magnetic run in fifty ended in another state."}, "notes": ["A learned potential took the relaxation's first steps, and DFT finished it. No distortion of lower symmetry was looked for, except any that an order of spins or orbitals brings, so the crystal may be unstable against one.", "The values with spin–orbit coupling rest on a further run, with no atom moved and the spins started along c. All the others leave it out.", "The hull is built from a list of measured and predicted phases of these elements, in the same method. Most of those were relaxed by a learned potential and then loosely by DFT, which in a few left the potential's cell as it was.", "In our tests the cohesive energies of 22 transition metals missed by 0.4 eV per atom on average, and a compound carries its elements' errors in proportion.", "The states at the Fermi level are averaged over about 0.1 eV.", "The formation energy is relative to ω-Zr (lower in r²SCAN than its usual form), antiferromagnetic δ-Mn (lower in r²SCAN than its usual form) and fcc Ir.", "Our list of phases has no other structure of this formula, so none was compared.", "r²SCAN can give a metal moments that are too large, or that the real one lacks, and can choose the wrong order.", "r²SCAN's large moments on Mn made several metals' volumes over 5% too large in our tests."], "caution": "Some of these results are doubtful; see the notes after them.", "values": {"formation_energy_eV_per_atom": -0.467, "energy_above_hull_meV_per_atom": 0, "cohesive_energy_eV_per_atom": 5.17, "band_gap_eV": 0.0, "states_at_fermi_level_per_eV_per_atom": 0.8, "unenhanced_sommerfeld_coefficient_mJ_per_K2_per_mol_of_atoms": 1.88, "density_g_per_cm3": 9.14, "volume_Å3_per_atom": 16.33, "magnetic_order": "ferrimagnetic", "kind_of_order_is_decided_in_this_method": false, "net_moment_μB_per_formula_unit": 2.43, "formation_energy_with_spin_orbit_eV_per_atom": -0.471, "band_gap_with_spin_orbit_eV": 0.0, "states_at_fermi_level_with_spin_orbit_per_eV_per_atom": 0.81, "dimensions_of_bonding": 3, "is_polar": false, "nearest_neighbours_Å": {"Mn–Mn": 2.57, "Mn–Ir": 2.61, "Zr–Ir": 3.01}, "neighbours": {"Zr": "3 Ir at 3.01 Å, 9 Mn (6 at 3.03 and 3 at 3.06 Å) and 4 Zr (3 at 3.15 and 1 at 3.23 Å)", "Mn": "4 Mn at 2.57 Å, 2 Ir at 2.61 Å and 6 Zr (4 at 3.03 and 2 at 3.06 Å) [icosahedron]", "Ir": "6 Mn at 2.61 Å and 6 Zr at 3.01 Å [icosahedron]"}, "lowest_mixture_of_other_formulas": [{"formula": "ZrMn2", "space_group": "P6_3/mmc", "share_of_atoms": 0.5, "formation_energy_eV_per_atom": -0.171, "structure_is_from": "the Materials Project"}, {"formula": "ZrMnIr", "space_group": "Imma", "share_of_atoms": 0.5, "formation_energy_eV_per_atom": -0.706, "structure_is_from": "Alexandria"}], "energy_above_that_mixture_meV_per_atom": -28}, "structure": {"cell": {"a": 5.131, "c": 12.894}, "sites": [["Zr", "6c", 0, 0, 0.3746], ["Mn", "9d", 0.5, 0, 0.5], ["Ir", "3a", 0, 0, 0]], "relaxed_in": "r²SCAN", "before_relaxation": {"source": "a calculated one from the Alexandria database", "space_group": "R-3m", "cell": {"a": 5.056, "c": 12.623}, "sites": [["Zr", "6c", 0, 0, 0.3758], ["Mn", "9d", 0.5, 0, 0.5], ["Ir", "3a", 0, 0, 0]]}}, "notes_on_the_results": {"notes": ["The relaxed crystal is itself among the listed phases, one from Alexandria.", "The magnetic order is undecided, since the lowest states are too close to rank with confidence.", "In its magnetic order, a distortion strains the crystal by up to 1.7%, which is averaged out in the structure that is given."]}, "run_times": {"relaxation_and_ground_state": ["The learned potential PET-OMat, first guess at the structure, which DFT may not use (6 atoms): 9 s on 4 vCPUs (Intel Xeon).", "r²SCAN single point, 2 runs (6 atoms, spin-polarised): 13 s (100 k-points) and 22 s (432 k-points, light settings) on 4 vCPUs (AMD EPYC).", "r²SCAN relaxation, 5 runs (spin-polarised): from 11 s (6 atoms, 7×7×7 k-mesh, 4 steps) to 55 s (12 atoms, 192 k-points, 7 steps) on 16 vCPUs (AMD EPYC), summing to 2.3 min.", "r²SCAN single point, 6 runs (spin-polarised): from 8 s (6 atoms, 432 k-points, light settings) to 21 s (6 atoms, 1,024 k-points) on 4 vCPUs (AMD EPYC), summing to 88 s.", "r²SCAN single point, 7 runs (spin-polarised): from 14 s (12 atoms, 216 k-points, light settings) to 54 s (12 atoms, 512 k-points) on 16 vCPUs (AMD EPYC), summing to 3.1 min.", "r²SCAN single point with band energies (6 atoms, 1,024 k-points, bands at 629 k-points, spin-polarised): 30 s on 16 vCPUs (AMD EPYC).", "r²SCAN single point with density of states (6 atoms, 6×6×6 k-mesh, 12×12×12 k-mesh for the density of states, spin-polarised): 15 s on 16 vCPUs (AMD EPYC).", "r²SCAN+SOC single point with density of states (6 atoms, 6×6×6 k-mesh, 12×12×12 k-mesh for the density of states): 2.8 min on 16 vCPUs (AMD EPYC).", "Together these used 2.5 vCPU-hours."]}}